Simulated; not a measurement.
{"formula": "Na2MnP5O15", "space_group": "P2_1/m", "property": "magnetic ground state among collinear orders", "method": {"name": "r²SCAN+U (U = 1.7 eV on Mn)", "program": "dft", "known_error": "On oxides and halides with a U in our tests, it told rightly whether a magnet has a net moment or is an antiferromagnet in 158 of 184, missed measured ordered moments by 0.3 μB on average, and gave an order to 10 of 11 that really have none. Its competing phases and elements may have used one too. Put on one zero, their energies agreed within 0.13 meV per atom in nine of ten, but about one magnetic run in fifty ended in another state."}, "notes": ["The moments are spins alone, and a site's is that within a sphere whose radius is about 0.4 of its atom's shortest bond.", "A label such as O9 counts that element's sites, in the structure's order.", "In our tests on oxides, the gap in r²SCAN with a U missed measured ones by 0.5 eV on average, and was about as often too wide as too narrow."], "caution": "Some of these results are doubtful; see the notes after them.", "structure": {"cell": {"a": 5.205, "b": 13.519, "c": 8.769, "beta": 103.49}, "sites": [["Na", "4f", 0.4241, 0.1097, 0.3713], ["Mn", "2a", 0, 0, 0], ["P", "2e", 0.9553, 0.25, 0.4937], ["P", "4f", 0.1504, 0.0777, 0.6895], ["P", "4f", 0.4809, 0.6401, 0.0129], ["O", "2e", 0.215, 0.25, 0.4523], ["O", "2e", 0.4925, 0.25, 0.0418], ["O", "2e", 0.7039, 0.25, 0.3737], ["O", "4f", 0.0101, 0.0112, 0.7832], ["O", "4f", 0.0604, 0.6582, 0.388], ["O", "4f", 0.1936, 0.6225, 0.0087], ["O", "4f", 0.2843, 0.0296, 0.5787], ["O", "4f", 0.3604, 0.1442, 0.8103], ["O", "4f", 0.3844, 0.0762, 0.0834]], "relaxed_in": "r²SCAN+U (U = 1.7 eV on Mn)", "starting_structure": "a measured one from the Crystallography Open Database"}, "values": {"magnetic_order": "antiferromagnetic", "kind_of_order_is_decided_in_this_method": true, "net_moment_μB_per_formula_unit": 0.0, "site_moments_μB": {"Mn": [3.37, -3.37], "O9": [0.03, -0.03]}, "list_of_orders": [{"order": "the ground state's order (spins opposed in all of the Mn–Mn pairs at 5.20 Å, all at 6.76 Å and all at 8.77 Å)", "energy_meV_per_magnetic_atom": -2.8}, {"order": "spins opposed in all of the Mn–Mn pairs at 5.20 Å, all at 6.76 Å and none at 8.77 Å", "energy_meV_per_magnetic_atom": -2.8}, {"order": "spins opposed in all of the Mn–Mn pairs at 5.20 Å, half at 6.76 Å and all at 8.77 Å", "energy_meV_per_magnetic_atom": -2.8}, {"order": "spins opposed in all of the Mn–Mn pairs at 5.20 Å, half at 6.76 Å and none at 8.77 Å", "energy_meV_per_magnetic_atom": -2.8}, {"order": "parallel spins", "energy_meV_per_magnetic_atom": 0}]}, "ground_state": {"method": "r²SCAN+U", "program": "dft", "energy_above_hull_meV_per_atom": 0}, "notes_on_the_results": {"notes": ["By their coarse meshes of k-points, the list's energies can be several meV off.", "Spins are opposed in all of the Mn–Mn pairs at 5.20 Å and in all at 6.76 Å.", "This is the lowest state found from 12 collinear starts. The list's distances and energies, per Mn, are from rougher runs with fewer k-points, on the structure relaxed from parallel spins. With the full k-points, and relaxed only where that promised a gain, this state lies 2.8 meV per Mn below parallel spins. Relaxing this order promised next to no gain, so its structure is the one to which the parallel start relaxed. The list leaves out further states, from −2.7 up.", "The electrons with a U may settle in several states, and this is the lowest that a search found in this cell."]}}